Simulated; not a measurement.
{"formula": "Nb2CoRh", "space_group": "P4/mmm", "property": "relaxed structure and formation energy", "method": {"name": "r²SCAN", "program": "dft", "known_error": "On magnetic metals in our tests, it missed measured formation enthalpies by 0.08 eV per atom and volumes by 2% on average. Its competing phases and elements may have used any of our builds. Put on one zero, their energies agreed within 0.13 meV per atom in nine of ten, but about one magnetic run in fifty ended in another state."}, "notes": ["A learned potential took the relaxation's first steps, and DFT finished it. No distortion of lower symmetry was looked for, except any that an order of spins or orbitals brings, so the crystal may be unstable against one.", "The hull is built from a list of measured and predicted phases of these elements, in the same method. Most of those were relaxed by a learned potential and then loosely by DFT, which in a few left the potential's cell as it was.", "In our tests the cohesive energies of 22 transition metals missed by 0.4 eV per atom on average, and a compound carries its elements' errors in proportion.", "The states at the Fermi level are averaged over about 0.1 eV.", "The formation energy is relative to bcc Nb, ferromagnetic fcc Co (lower in r²SCAN than its usual form) and fcc Rh.", "Our list of phases has no other structure of this formula, so none was compared.", "r²SCAN puts the magnetic metals Cr, Fe and Co too low in energy beside many of their compounds, so one that has been made can seem unstable, most of all where that element is among its competing phases. In our tests, the formation energies of CoSb, Co₂P, Zr₂Co, HfCo₂, FeGe, FeSi and Cr₃Si lay about 0.1 to 0.2 eV per atom above measured ones, but those of Pt's alloys with Cr or Fe (CrPt₃, FePt, FePt₃ and Fe₃Pt) lay about as far below.", "r²SCAN can give a metal moments that are too large, or that the real one lacks, and can choose the wrong order."], "structure": {"cell": {"a": 4.026, "c": 3.713}, "sites": [["Nb", "2e", 0, 0.5, 0.5], ["Co", "1a", 0, 0, 0], ["Rh", "1c", 0.5, 0.5, 0]], "relaxed_in": "r²SCAN", "before_relaxation": {"source": "a calculated one from the Alexandria database", "space_group": "P4/mmm", "cell": {"a": 4.002, "c": 3.792}, "sites": [["Nb", "2e", 0, 0.5, 0.5], ["Co", "1a", 0, 0, 0], ["Rh", "1c", 0.5, 0.5, 0]]}}, "values": {"formation_energy_eV_per_atom": -0.219, "energy_above_hull_meV_per_atom": 70, "cohesive_energy_eV_per_atom": 5.98, "band_gap_eV": 0.0, "states_at_fermi_level_per_eV_per_atom": 0.74, "unenhanced_sommerfeld_coefficient_mJ_per_K2_per_mol_of_atoms": 1.75, "density_g_per_cm3": 9.59, "volume_Å3_per_atom": 15.05, "magnetic_order": "antiferromagnetic", "kind_of_order_is_decided_in_this_method": true, "net_moment_μB_per_formula_unit": 0.0, "dimensions_of_bonding": 3, "is_polar": false, "nearest_neighbours_Å": {"Nb–Co": 2.74, "Nb–Rh": 2.74}, "neighbours": {"Nb": "4 Co at 2.74 Å, 4 Rh at 2.74 Å and 4 Nb at 2.85 Å [cuboctahedron]", "Co": "8 Nb at 2.74 Å and 4 Rh at 2.85 Å [cuboctahedron]", "Rh": "8 Nb at 2.74 Å and 4 Co at 2.85 Å [cuboctahedron]"}, "shortest_distances_of_other_pairs_Å": {"Co–Co": 3.71, "Rh–Rh": 3.71}, "lowest_mixture_of_other_formulas": [{"formula": "NbCo", "space_group": "Pm-3m", "share_of_atoms": 0.5, "formation_energy_eV_per_atom": -0.127, "structure_is_from": "the Materials Project"}, {"formula": "NbRh", "space_group": "P4/mmm", "share_of_atoms": 0.5, "formation_energy_eV_per_atom": -0.452, "structure_is_from": "the Materials Project"}], "energy_above_that_mixture_meV_per_atom": 70}, "run_times": {"relaxation_and_ground_state": ["The learned potential PET-OMat, first guess at the structure, which DFT may not use (4 atoms): 11 s on 4 vCPUs (AMD EPYC).", "r²SCAN single point, 15 runs: from 3 s (4 atoms, 686 k-points, light settings) to 21 s (16 atoms, 196 k-points, spin-polarised, light settings) on 4 vCPUs (AMD EPYC), summing to 2.0 min.", "r²SCAN single point, 2 runs (16 atoms, spin-polarised, light settings): 14 s (200 k-points) and 18 s (256 k-points) on 16 vCPUs (Intel Xeon).", "r²SCAN relaxation (4 atoms, 600 k-points, spin-polarised, 7 steps): 11 s on 4 vCPUs (AMD EPYC).", "r²SCAN relaxation, 3 runs (spin-polarised): from 5 s (8 atoms, 300 k-points, 5 steps) to 54 s (4 atoms, 3,328 k-points, 4 steps) on 16 vCPUs, summing to 70 s.", "r²SCAN single point with band energies (8 atoms, 720 k-points, bands at 186 k-points, spin-polarised): 7 s on 16 vCPUs (AMD EPYC).", "Together these used 39 vCPU-minutes."]}}